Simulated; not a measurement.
{"formula": "C15H13N3O5SZn", "space_group": "P-1", "property": "relaxed structure and formation energy", "method": {"name": "r²SCAN+rVV10", "program": "dft", "known_error": "On molecular and organic crystals with hydrogen in our tests, none with a Hubbard U, it put 14 formation energies 0.1 eV per atom below their measured enthalpies, and made volumes 5% too small, on average. Its competing phases and elements may have used any of our builds. Put on one zero, their energies agreed within 0.13 meV per atom in nine of ten, but about one magnetic run in fifty ended in another state."}, "notes": ["The hull is built from a list of measured and predicted phases of these elements, in the same method. Most of those were relaxed by a learned potential and then loosely by DFT, which in a few left the potential's cell as it was.", "The formation energy leaves out zero-point energy, which matters with so much hydrogen.", "The cohesive energy is relative to free atoms, and not to free molecules.", "An organic compound can lie far above the hull and still keep, since its bonds change only over high barriers.", "The groups are judged by their atoms' distances, and leave out bonds to metals.", "A label such as N1 counts that element's sites, in the structure's order.", "The formation energy is relative to N₂ molecules, H₂ molecules, hcp Zn, graphite, O₂ molecules and orthorhombic S₈.", "Our list of phases has no other structure of this formula, so none was compared.", "In a crystal of molecules, the gap in r²SCAN+rVV10 was typically 35 to 45% narrower than by G₀W₀ in our tests."], "structure": {"cell": {"a": 9.625, "b": 9.469, "c": 9.946, "alpha": 106.23, "beta": 117.82, "gamma": 100.73}, "sites": [["N", "2i", 0, 0.2482, 0.2442], ["N", "2i", 0.1816, 0.5503, 0.4428], ["N", "2i", 0.2013, 0.0928, 0.3121], ["H", "2i", -0.0159, 0.869, 0.4613], ["H", "2i", 0.0598, 0.6408, 0.0837], ["H", "2i", 0.151, 0.2312, 0.982], ["H", "2i", 0.1948, 0.4084, 0.7435], ["H", "2i", 0.2945, 0.9412, 0.657], ["H", "2i", 0.3136, 0.1061, 0.0335], ["H", "2i", 0.33, 0.6403, 0.9208], ["H", "2i", 0.3627, 0.8068, 0.2948], ["H", "2i", 0.3648, 0.2704, 0.889], ["H", "2i", 0.3629, 0.252, 0.7291], ["H", "2i", 0.4114, 0.7239, 0.6359], ["H", "2i", 0.4443, 0.102, 0.4433], ["H", "2i", 0.4748, 0.9271, 0.0859], ["Zn", "2i", 0.2582, 0.3501, 0.4068], ["C", "2i", 0.0184, 0.1606, 0.8894], ["C", "2i", 0.0143, 0.5125, 0.3373], ["C", "2i", 0.0374, 0.0031, 0.1938], ["C", "2i", 0.0601, 0.3751, 0.6584], ["C", "2i", 0.0412, 0.7807, 0.4577], ["C", "2i", 0.0767, 0.9089, 0.8441], ["C", "2i", 0.0864, 0.6562, 0.7779], ["C", "2i", 0.0993, 0.7677, 0.1478], ["C", "2i", 0.2134, 0.82, 0.5655], ["C", "2i", 0.2505, 0.9786, 0.9632], ["C", "2i", 0.2593, 0.7166, 0.8989], ["C", "2i", 0.269, 0.861, 0.2677], ["C", "2i", 0.2783, 0.7008, 0.554], ["C", "2i", 0.3139, 0.0231, 0.348], ["C", "2i", 0.3404, 0.8796, 0.9911], ["O", "2i", 0.2745, 0.5251, 0.1513], ["O", "2i", 0.325, 0.192, 0.7787], ["O", "2i", 0.392, 0.3751, 0.309], ["O", "2i", 0.4261, 0.3705, 0.6318], ["O", "2i", 0.46, 0.3993, 0.1112], ["S", "2i", 0.4197, 0.4813, 0.2286]], "relaxed_in": "r²SCAN+rVV10", "before_relaxation": {"source": "a measured one from the Crystallography Open Database", "space_group": "P-1", "cell": {"a": 9.705, "b": 9.767, "c": 10.322, "alpha": 110.14, "beta": 116.62, "gamma": 98.91}, "sites": [["N", "2i", 0.0068, 0.2527, 0.2495], ["N", "2i", 0.1835, 0.5531, 0.4476], ["N", "2i", 0.2046, 0.1007, 0.3125], ["H", "2i", 0.0054, 0.862, 0.4645], ["H", "2i", 0.0741, 0.6685, 0.0999], ["H", "2i", 0.1195, 0.213, 0.9628], ["H", "2i", 0.1634, 0.399, 0.7231], ["H", "2i", 0.285, 0.9264, 0.6423], ["H", "2i", 0.2902, 0.0817, 0.0169], ["H", "2i", 0.3084, 0.6508, 0.8998], ["H", "2i", 0.351, 0.825, 0.2966], ["H", "2i", 0.362, 0.271, 0.866], ["H", "2i", 0.375, 0.26, 0.746], ["H", "2i", 0.3913, 0.731, 0.6268], ["H", "2i", 0.4256, 0.0916, 0.4273], ["H", "2i", 0.4397, 0.9201, 0.055], ["Zn", "2i", 0.2632, 0.3559, 0.4092], ["C", "2i", 0.0079, 0.1524, 0.8843], ["C", "2i", 0.0204, 0.5161, 0.3451], ["C", "2i", 0.0448, 0.0094, 0.1963], ["C", "2i", 0.0504, 0.371, 0.6514], ["C", "2i", 0.0501, 0.7841, 0.4605], ["C", "2i", 0.0683, 0.9035, 0.8396], ["C", "2i", 0.0794, 0.6537, 0.7689], ["C", "2i", 0.1071, 0.7771, 0.1531], ["C", "2i", 0.216, 0.8226, 0.5657], ["C", "2i", 0.2379, 0.9732, 0.9556], ["C", "2i", 0.2489, 0.716, 0.8849], ["C", "2i", 0.271, 0.8697, 0.2701], ["C", "2i", 0.2786, 0.7046, 0.5557], ["C", "2i", 0.3146, 0.0296, 0.3472], ["C", "2i", 0.3263, 0.8763, 0.9772], ["O", "2i", 0.288, 0.5287, 0.1764], ["O", "2i", 0.3386, 0.2021, 0.7762], ["O", "2i", 0.3883, 0.3729, 0.3069], ["O", "2i", 0.4211, 0.3902, 0.632], ["O", "2i", 0.4428, 0.3828, 0.1077], ["S", "2i", 0.4207, 0.474, 0.2353]]}}, "values": {"formation_energy_eV_per_atom": -0.331, "energy_above_hull_meV_per_atom": 208, "cohesive_energy_eV_per_atom": 5.05, "band_gap_eV": 2.74, "gap_is_direct": true, "least_direct_gap_eV": 2.74, "density_g_per_cm3": 1.92, "volume_Å3_per_atom": 9.4, "magnetic_order": "none", "covalent_groups_of_non_metals_per_formula_unit": {"C15H11N3": 1, "H2O": 1, "SO4": 1}, "dimensions_of_bonding": 0, "is_polar": false, "nearest_neighbours_Å": {"H–O": 0.97, "H–C": 1.08, "N–C": 1.33, "O–S": 1.45, "Zn–O": 1.96}, "neighbours": {"N1, N2 and N3": "2 C at 1.33 to 1.35 Å (119 to 122° apart) and 1 Zn at 2.05 to 2.20 Å", "H1, H2, H3, H4, H5, H6, H7, H8, H11, H12 and H13": "1 C at 1.08 Å", "H9 and H10": "1 O at 0.97 Å, facing 1 O at 1.84 to 1.86 Å (O–H···O 171 to 177°)", "Zn": "2 O at 1.96 and 1.98 Å and 3 N (1 at 2.05, 1 at 2.16 and 1 at 2.20 Å)", "C1, C4, C5, C8, C9, C10, C11, C12 and C15": "1 H at 1.08 Å and 2 C at 1.38 to 1.39 Å (C–C–C 118 to 121°)", "C2, C3, C6 and C7": "1 N at 1.33 to 1.35 Å and 2 C at 1.39 to 1.47 Å", "C13 and C14": "1 H at 1.08 Å, 1 N at 1.33 to 1.34 Å and 1 C at 1.39 Å (N–C–C 123°)", "O1 and O5": "1 S at 1.45 to 1.46 Å", "O2": "2 H at 0.97 Å (105° apart)", "O3 and O4": "1 S at 1.51 to 1.52 Å and 1 Zn at 1.96 to 1.98 Å (S–O–Zn 126 to 134°)", "S": "4 O at 1.45 to 1.52 Å"}, "lowest_mixture_of_other_formulas": [{"formula": "(NH4)2CO3·H2O", "space_group": "Pnma", "share_of_atoms": 0.447, "formation_energy_eV_per_atom": -0.855, "structure_is_from": "OQMD"}, {"formula": "C", "share_of_atoms": 0.355}, {"formula": "NH4CH2O2N", "space_group": "Ibam", "share_of_atoms": 0.145, "formation_energy_eV_per_atom": -0.731, "structure_is_from": "the Materials Project"}, {"formula": "ZnS", "space_group": "F-43m", "share_of_atoms": 0.053, "formation_energy_eV_per_atom": -0.973, "structure_is_from": "the Materials Project"}], "energy_above_that_mixture_meV_per_atom": 208}, "measured": ["Measured at an unlisted temperature: a = 9.705 Å, b = 9.767 Å, c = 10.322 Å, α = 110.14°, β = 116.62° and γ = 98.91° (Tamasi and Cini, Dalton Transactions, 2003; COD 7012928). The relaxed volume is 6.5% smaller. In the measured cell, the relaxed fractional coordinates put every atom but H within 0.22 Å of its measured place, and every H within 0.33 Å. A measured place of H is often rough, above all where it was found with X-rays, which hardly see H and put it too near the atom that it is bonded to."], "notes_on_the_results": {"notes": ["DFT reaches this structure both by itself and after a learned potential has taken the relaxation's first steps. No distortion of lower symmetry was looked for, except any that an order of spins or orbitals brings, so the crystal may be unstable against one.", "Its volume ends 6% smaller than in the measured structure from which it began. The calculation leaves out thermal and zero-point expansion.", "Through its 3 N and 2 O, Zn shares corners with 2 S. Through its 4 O, S shares corners with 2 Zn. That count leaves out C.", "The strongest bonds, judged by their lengths, form separate Zn₂C₃₀O₈N₆H₂₂S₂ and H₂O groups, and the shortest contact between those is H–O at 1.84 Å. Between atoms other than H it is O–O at 2.81 Å.", "No moments survive from a start with parallel spins.", "The band gap is direct, at the zone-boundary point k = (0.5, −0.5, 0). Here k is in the reciprocal axes of the conventional cell."]}, "run_times": {"relaxation_and_ground_state": ["The learned potential PET-MAD, first guess at the structure, which DFT may not use (76 atoms): 48 s on 4 vCPUs (AMD EPYC).", "r²SCAN+rVV10 single point, 2 runs (76 atoms, 18 k-points, spin-polarised): 17 to 24 s each on 16 vCPUs (Intel Xeon).", "r²SCAN+rVV10 relaxation, 5 runs (76 atoms): from 19 s (3×3×3 k-mesh, 2 steps) to 86 s (18 k-points, 13 steps) on 16 vCPUs (Intel Xeon), summing to 3.5 min.", "r²SCAN+rVV10 single point with band energies, 2 runs (76 atoms, 3×3×3 k-mesh): 25 s (bands at 76 k-points) and 32 s (bands at 38 k-points) on 16 vCPUs.", "Together these used 85 vCPU-minutes."]}}